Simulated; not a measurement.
{"formula": "Ba2PdCrO6", "space_group": "P-3m1", "property": "orbital make-up of the electronic states", "method": {"name": "r²SCAN, with Löwdin's projections of the states", "program": "our DFT code", "known_error": "In our tests on 61 crystals, our DFT code and VASP agreed within 0.05 eV on a centre and 1 point on a share nine times in ten, but another choice of orbitals often changes a share by 10 to 60% of itself, and typically moves a centre by 0.1 eV, or by 0.3 for an early metal's d and 0.7 for a metal's p."}, "notes": ["Our DFT code projects the states on free atoms' orbitals, made orthogonal by Löwdin's method, and our own script averages over energy, so counts and shares are approximate.", "A shell's centre is the mean energy of the middle 80% of its filled states, over all its element's atoms, and its marks are the means around their 10% and 90% points. Its count includes its share of the bonds, so a formally empty shell has one too.", "What a shell has below the lowest energy that is counted, as in the 2s bands of N, O and F, is left out, so its count can be short.", "Energies are from the valence-band top, and states are counted down to −12 eV, or −17 for Ba 5p. A shell may have gaps between its marks, so its centre is a mean and needn't be a level. Weight in a distant band can pull a mark far out, and the centre too.", "The shares of the highest filled and the lowest empty state are means over any states that are degenerate with them. Those within 0.3 eV can differ, since a flatter band nearby can outweigh that state.", "The rest of the states lies in shells that aren't named, such as most elements' outer s, or in no orbital, as between the atoms. Most metals' empty p shells aren't projected on, so their neighbours' counts and shares take in part of that weight.", "The empty d shell of Ba is projected on for the shares, and not for the counts.", "The d shell of Ba is wide enough to take in part of the neighbours' states, so its weight in the filled states can be too high.", "These states are calculated without spin–orbit coupling, which would split Ba 5p.", "The remaining notes are on the crystal's structure and ground state.", "r²SCAN can choose the wrong magnetic order, or give one to a crystal that really has none."], "caution": "The crystal's structure or ground state is in some doubt; see the notes after the results.", "structure": {"cell": {"a": 5.739, "c": 4.968}, "sites": [["Ba", "2d", "1/3", "2/3", 0.2452], ["Pd", "1a", 0, 0, 0], ["Cr", "1b", 0, 0, 0.5], ["O", "6i", 0.1531, 0.8469, 0.7377]], "relaxed_in": "r²SCAN", "starting_structure": "a calculated one from the Alexandria database"}, "values": {"filled_shells": {"Ba 5p": {"electrons_per_atom": 5.9, "centre_eV": -11.73, "lower_mark_eV": -12.0, "upper_mark_eV": -11.0}, "Pd 4d": {"electrons_per_atom": 7.9, "centre_eV": -4.88, "lower_mark_eV": -6.6, "upper_mark_eV": -1.5}, "Cr 3d": {"electrons_per_atom": 4.0, "centre_eV": -3.23, "lower_mark_eV": -5.8, "upper_mark_eV": -0.2}, "O 2p": {"electrons_per_atom": 5.0, "centre_eV": -3.15, "lower_mark_eV": -5.8, "upper_mark_eV": -1.4}}, "shares_within_0.3_eV_of_the_valence_band_top_percent": {"Cr 3d": 45, "O 2p": 44, "Pd 4d": 5, "Ba 5d": 3, "the rest": 3}, "shares_within_0.3_eV_of_the_conduction_band_bottom_percent": {"Cr 3d": 64, "O 2p": 29, "Pd 4d": 3, "Ba 5d": 1, "the rest": 3}, "shares_of_the_highest_filled_state_percent": {"O 2p": 49, "Cr 3d": 37, "Pd 4d": 9, "Ba 5d": 2, "the rest": 2}, "shares_of_the_lowest_empty_state_percent": {"Cr 3d": 66, "O 2p": 29, "the rest": 5}, "other_spins_edge_below_the_valence_band_top_eV": 1.02, "other_spins_edge_above_the_conduction_band_bottom_eV": 1.24, "top_and_bottom_have_opposite_spins": false}, "ground_state": {"method": "r²SCAN", "program": "our DFT code", "energy_above_hull_meV_per_atom": 160, "magnetic_order": "ferromagnetic", "kind_of_order_is_decided_in_this_method": false}, "notes_on_the_results": {"notes": ["The highest energy at which Ba 5p holds most of the states is −11.42 eV, and the next band begins 4.10 eV above that.", "The remaining notes are on the crystal's structure and ground state.", "The magnetic order is undecided, since the lowest states are too close to rank with confidence.", "The gap depends on the order: in r²SCAN and on the same k-points, another state, with opposed spins and no net moment, has a gap that is 0.11 eV wider.", "Without a U, the gap in r²SCAN of a compound with moments on an open d shell can be several times too narrow."]}, "run_times": {"this_property": ["Our DFT code, r²SCAN single point with density of states, 2 runs (10 atoms, 6×6×6 k-mesh, 11×11×11 k-mesh for the density of states, spin-polarised): 22 to 26 s each on 16 vCPUs (AMD EPYC).", "Of these, the runs added for the analysis of the shells (methods run: r²SCAN) used 6.9 vCPU-minutes.", "Of these, the runs added for the analysis of the band edges (methods run: r²SCAN) used 5.9 vCPU-minutes.", "A calculation may also rest on runs that weren't added for it."]}}